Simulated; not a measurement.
{"formula": "Mg4MnTa3N8", "space_group": "R-3m", "property": "plasma frequency and Fermi velocity", "method": {"name": "r²SCAN", "program": "The DFT code and BoltzTraP2 26.3.1", "known_error": "In our tests on 28 metals, its plasma frequencies missed the measured ones by 13% in the median and were mostly too high, most of all in the magnets Fe and FeSn, at 1.7 and 2.6 times the measured."}, "notes": ["BoltzTraP2 interpolated the bands from 891 irreducible k-points. The sums over the Fermi surface are at 300 K, without spin–orbit coupling. The plasma frequency is Drude's, unscreened. All electrons are taken to have one mean free path λ, which isn't calculated. Correlations that make electrons heavier are left out.", "These are the figures of the magnetic order that is given, and can change much with that order.", "The remaining notes are on the crystal's structure and ground state.", "r²SCAN can give a metal moments that are too large, or that the real one lacks, and can choose the wrong order."], "caution": "The crystal's structure or ground state is in some doubt; see the notes after the results.", "structure": {"cell": {"a": 6.154, "c": 15.214}, "sites": [["Mg", "3a", 0, 0, 0], ["Mg", "9e", 0.5, 0, 0], ["Mn", "3b", 0, 0, 0.5], ["Ta", "9d", 0.5, 0, 0.5], ["N", "6c", 0, 0, 0.2464], ["N", "18h", 0.1613, 0.8387, 0.0877]], "relaxed_in": "r²SCAN", "starting_structure": "a calculated one from the Alexandria database"}, "values": {"plasma_frequency_eV": 3.48, "rms_fermi_velocity_1e5_m_per_s": 3.99, "resistivity_times_mean_free_path_1e-16_ohm_m2": 17.9, "lowest_plasma_frequency_eV": 2.6, "highest_plasma_frequency_eV": 3.85, "resistivity_times_mean_free_path_along_best_axis_1e-16_ohm_m2": 14.9, "resistivity_times_mean_free_path_along_worst_axis_1e-16_ohm_m2": 30.3, "spin_polarisation_of_current_percent": -21}, "ground_state": {"method": "r²SCAN", "program": "dft", "energy_above_hull_meV_per_atom": 64, "magnetic_order": "ferromagnetic", "kind_of_order_is_decided_in_this_method": false}, "notes_on_the_results": {"notes": ["The plasma frequency is 3.85 eV in the ab plane and 2.60 along c, with a root mean square of 3.48.", "The resistivity times λ is 14.9 × 10⁻¹⁶ Ω m² in the ab plane and 30.3 along c, with a harmonic mean of 17.9.", "The mean plasma frequency is 2.18 eV for the majority spin and 2.71 eV for the minority spin, which add in squares. In these sums the two spins have 0.21 and 0.10 states per eV and atom, with root-mean-square velocities of 3.04 and 5.50 × 10⁵ m/s. With one relaxation time, the current's spin polarisation is 21%, in favour of the minority spin.", "The remaining notes are on the crystal's structure and ground state.", "The magnetic order is undecided, since the lowest states are too close to rank with confidence.", "Without a U, r²SCAN may turn an insulating nitride with moments into a metal: in our tests HSE06 opened a gap of over 0.3 eV in 12 of 40 such metals."]}, "run_times": {"this_property": ["r²SCAN single point with band energies, 8 runs (16 atoms, 12×12×12 k-mesh, spin-polarised): from 23 s (bands at 49 k-points) to 63 s (bands at 445 k-points) on 16 vCPUs, summing to 5.0 min.", "BoltzTraP2, band interpolation and Boltzmann transport, 4 runs (16 atoms, 8 bands): from 6 s (49 irreducible k-points) to 10 s (891 irreducible k-points) on 4 vCPUs (AMD EPYC), summing to 28 s.", "Together these used 81 vCPU-minutes."]}}